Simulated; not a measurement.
{"formula": "ZrTi3Sb2", "space_group": "Pmc2_1", "property": "Mössbauer parameters", "of": {"nucleus": "121Sb"}, "method": {"name": "r²SCAN", "program": "dft", "known_error": "In our tests its isomer shifts missed 16 measured ones by 0.5 mm/s on average, and its quadrupole couplings missed 83 measured ones of various elements, three of them Sb's, by 10% in the median."}, "notes": ["The parameters are for atoms at rest. Velocities are for the γ ray of 37.13 keV. The coupling is eQVzz, for the ground level's tabulated quadrupole moment Q of −543 mb (Stone, IAEA, INDC(NDS)-0833, 2021). A site's number counts its element's sites in the structure's order.", "The hyperfine field rests on the calculated magnetic order, leaves out its orbital and dipolar parts, and isn't given as a value. At Sb in Pd₂MnSb it was 15% too large (Phys. Rev. C 13, OSTI 7362589).", "The isomer shift is against InSb, from the density at the nucleus by a straight line that is fitted to the measured shifts of 16 sites. In our tests that line put InSb itself at +0.47 mm/s, and not at zero. How well it ranks similar crystals hasn't been tested.", "Spin–orbit coupling is left out, which can move the gradients at and beside Sb. In our tests it moved some heavy elements' by next to nothing, and Bi's in Bi₂Se₃ by over half.", "The gradients are those of the magnetic state, whose order, uneven filling of the orbitals or slight distortion can give a site a gradient or an asymmetry that the structure's symmetry forbids.", "The remaining notes are on the crystal's structure and ground state.", "r²SCAN can give a metal moments that are too large, or that the real one lacks, and can choose the wrong order."], "caution": "The crystal's structure or ground state is in some doubt; see the notes after the results.", "structure": {"cell": {"a": 4.55, "b": 8.73, "c": 5.883}, "sites": [["Zr", "2a", 0, 0.0433, 0], ["Ti", "2a", 0, 0.2983, 0.478], ["Ti", "2b", 0.5, 0.211, 0.7605], ["Ti", "2b", 0.5, 0.4613, 0.2426], ["Sb", "2a", 0, 0.3806, 0.9491], ["Sb", "2b", 0.5, 0.1318, 0.2965]], "relaxed_in": "r²SCAN", "starting_structure": "a calculated one from the Alexandria database"}, "values": {"sites": {"Sb1": {"isomer_shift_mm_per_s": 2.05, "quadrupole_coupling_mm_per_s": 2.47, "Vzz_1e21_V_per_m2": -5.63, "asymmetry": 0.56, "Vzz_axis": "towards a neighbouring Ti", "contact_hyperfine_field_T": null}, "Sb2": {"isomer_shift_mm_per_s": 2.12, "quadrupole_coupling_mm_per_s": -1.36, "Vzz_1e21_V_per_m2": 3.11, "asymmetry": 0.43, "Vzz_axis": "at 72° to its shortest bond (to Ti)", "contact_hyperfine_field_T": null}}, "mean_isomer_shift_mm_per_s": 2.09}, "ground_state": {"method": "r²SCAN", "program": "dft", "energy_above_hull_meV_per_atom": 109, "magnetic_order": "antiferromagnetic"}, "notes_on_the_results": {"notes": ["At Sb1 the calculation gives a contact hyperfine field of size 0.9 T.", "At Sb2 the calculation gives a contact hyperfine field of size 0.6 T.", "By Löwdin's projections, Sb1's valence shell holds 1.54 s and 3.85 p electrons, of which the p orbital along the axis of Vzz holds 1.28 electrons, and the two across it 1.28 each on average; Sb2's valence shell holds 1.50 s and 3.80 p electrons, of which the p orbital along the axis of Vzz holds 1.26 electrons, and the two across it 1.27 each on average. These counts move charge from anions to cations, so they compare only between sites with like neighbours, and to about 0.03 electron. In our tests an imbalance of under 0.2 electron followed the gradient poorly. In a few test crystals an s electron was worth about −19 mm/s of shift, and a p electron +1.", "The remaining notes are on the crystal's structure and ground state.", "Started from a learned potential's guess instead, DFT relaxes the crystal into another form, with space group Pmc2_1 and 19.81 Å³ per atom, which is 81 meV per atom lower, and which the energy above the hull doesn't count."]}, "run_times": {"this_property": ["r²SCAN single point with electric field gradients, 2 runs (12 atoms, spin-polarised): 72 s (378 k-points) and 5.1 min (800 k-points) on 16 vCPUs.", "r²SCAN single point (12 atoms, 378 k-points, spin-polarised): 3.8 min on 16 vCPUs (Intel Xeon).", "Together these used 2.7 vCPU-hours."]}}